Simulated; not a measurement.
{"film": "amorphous In–Ga–Zn oxide (In:Ga:Zn = 2:2:1)", "defect": "none", "method": "Plane-wave PAW DFT in VASP 6.6.1, with the potentials In_d, Ga_d_GW, Zn, O and H, at 450 eV, in a periodic amorphous cell of about 72 metal atoms, made self-consistent at the one k-point (¼, ¼, ¼). Each run begins with a rough one in PBEsol, which in a charged cell gives a BRMIX warning, as it starts from neutral atoms. Every run is a single point at a structure that r²SCAN relaxed in our DFT code, in a cell that a learned potential had quenched. r²SCAN and LAK are meta-GGAs, and HSE06 is a screened hybrid. A quadrupole coupling, as NMR sees it, is C_Q = eQV_zz/h, where V_zz is the largest principal value in size of the electric field gradient at the nucleus, with the atoms at rest and no spin. η is that tensor's asymmetry, from 0 to 1, and near 1 the sign of C_Q means little. Q is 2.85783 for ²H, −25.58 for ¹⁷O, 772 for ¹¹⁵In, 107 for ⁷¹Ga and 122 for ⁶⁷Zn, in mb (Pyykkö, Mol. Phys. 116, 1328, 2018), the last good to 8%. The cores are frozen, so their polarisation is left out. Semicore r²SCAN frees the s and p shells under the metals' d shells, with their _sv_GW potentials at 520 eV. In, Ga and Zn count as bonded to O within 2.65, 2.35 and 2.5 Å, and to H within 2.45, 2.2 and 2.25, and H to O within 1.3.", "film's_making": "The film is modelled by 8 cubic, periodic and stoichiometric cells of 168 atoms, with no surface and no hydrogen of their own. A learned potential cooled each from a melt, at 10 K/ps from 1,900 to 700 K, at no pressure. r²SCAN relaxed the cells to zero pressure, though a cube keeps a shear stress of about 1 GPa, and aged them: it put a vacancy (neutral, and +2) or a proton at each O, or a hydride beside each metal atom, relaxed, undid that and relaxed again, and kept any form that was over 0.04 eV lower with no O–O or metal–metal bond. A wider search can still find lower ones. A sputtered or ALD film isn't made so, and its structure may differ.", "known_errors": "Against PySCF's r²SCAN with all electrons in 11 small molecules, the gradients at In, Ga and Zn were on average 10 to 12% too small with the usual potentials, and 2 to 4% with semicore ones, which free the next s and p shells. With either they were about 4% too small at O, and 3% too large at H. In four cells of amorphous InGaZnO₄, semicore potentials raised In's by 10%, Ga's by 9% and Zn's by 4%. No value here is corrected for that. In five defects' cells with the usual potentials, a cutoff of 600 eV or four k-points moved an element's in r²SCAN by under 1% on average. No larger cell was tried, and no second code has repeated a film.", "lab_check": "Against seven measured couplings of Zn, Ga and O in crystalline oxides and hydroxides, r²SCAN's median miss was 20%, which misses our bar of 15%, LAK's 20% and HSE06's 18%. r²SCAN's were 20 to 26% too small at three Ga, 43% at the one Zn, and up to 17% too large at three O. With semicore potentials, which we tried afterwards, its median miss was 18%. We found none at In or H, or in a film.", "series": "Quadrupole couplings: perfect cells of amorphous In–Ga–Zn oxide (In:Ga:Zn = 2:2:1)", "cell": {"name": "cell 1", "atoms": "In28 Ga28 Zn14 O98", "side_Å": 12.92, "film's_density_g/cm³": 5.88}, "¹¹⁵In": {"columns": "the atom (and its neighbours), its shortest and longest bonds in Å, C_Q in MHz in r²SCAN, LAK, HSE06 and semicore r²SCAN, and η in r²SCAN", "rows": ["0 (5 O) 2.07 2.31 -224 -224 -237 -237 0.75", "1 (5 O) 2.06 2.21 -215 -213 -227 -238 0.26", "2 (6 O) 2.12 2.27 166 165 175 182 0.66", "3 (5 O) 2.00 2.22 227 225 235 257 0.81", "4 (5 O) 2.02 2.29 -189 -189 -199 -200 0.72", "5 (6 O) 2.08 2.47 -179 -178 -189 -205 0.72", "6 (4 O) 2.01 2.15 -285 -283 -301 -312 0.63", "7 (5 O) 2.07 2.25 310 307 327 349 0.33", "8 (5 O) 2.03 2.26 -163 -163 -171 -170 0.32", "9 (6 O) 2.14 2.32 122 120 128 129 0.67", "10 (5 O) 2.12 2.18 296 292 313 334 0.11", "11 (5 O) 2.06 2.18 161 158 169 190 0.33", "12 (6 O) 2.14 2.30 137 135 146 173 0.83", "13 (5 O) 2.06 2.31 -91 -91 -96 103 0.97", "14 (6 O) 2.07 2.57 209 209 219 227 0.48", "15 (6 O) 2.09 2.43 -166 -163 -175 -180 0.95", "16 (5 O) 2.08 2.28 -249 -248 -264 -277 0.70", "17 (6 O) 2.08 2.21 66 66 67 76 0.78", "18 (6 O) 2.00 2.44 218 215 231 234 0.58", "19 (6 O) 2.13 2.33 -144 -142 -152 -163 0.96", "20 (6 O) 2.07 2.34 -161 -160 -171 -179 0.92", "21 (6 O) 2.10 2.29 -222 -220 -233 -244 0.23", "22 (6 O) 2.07 2.39 -278 -278 -293 -293 0.94", "23 (5 O) 2.05 2.25 -222 -218 -235 -240 0.82", "24 (6 O) 2.10 2.35 133 132 -139 155 1.00", "25 (6 O) 2.13 2.35 196 194 206 232 0.68", "26 (6 O) 2.12 2.61 317 313 331 354 0.34", "27 (5 O) 2.09 2.22 -161 -159 -169 -182 0.62"], "mean_size_of_C_Q_MHz": {"all": {"r²SCAN": 197, "LAK": 195, "HSE06": 207, "semicore r²SCAN": 218}, "the 12 with 5 O": {"r²SCAN": 209, "LAK": 207, "HSE06": 220, "semicore r²SCAN": 231}, "the 15 with 6 O": {"r²SCAN": 181, "LAK": 179, "HSE06": 190, "semicore r²SCAN": 202}}}, "⁷¹Ga": {"columns": "the atom (and its neighbours), its shortest and longest bonds in Å, C_Q in MHz in r²SCAN, LAK, HSE06 and semicore r²SCAN, and η in r²SCAN", "rows": ["28 (4 O) 1.82 1.88 12.9 12.8 13.3 13.4 0.82", "29 (4 O) 1.83 1.91 15.6 15.8 16.2 17.5 0.28", "30 (4 O) 1.81 1.90 -16.2 -16.2 -17.0 -17.7 0.08", "31 (4 O) 1.79 1.88 -24.0 -24.0 -25.1 -25.8 0.26", "32 (4 O) 1.81 1.88 9.0 9.0 9.3 9.3 0.92", "33 (5 O) 1.87 1.96 19.9 20.0 20.5 21.4 0.53", "34 (4 O) 1.83 1.89 -7.6 -7.5 -7.8 -7.9 0.66", "35 (4 O) 1.80 1.93 23.9 23.8 24.6 26.1 0.61", "36 (5 O) 1.88 2.05 -25.0 -25.3 -26.0 -26.9 0.97", "37 (5 O) 1.87 2.08 12.0 12.2 12.5 12.9 0.89", "38 (4 O) 1.83 1.88 -11.8 -11.9 -12.4 -13.1 0.77", "39 (4 O) 1.81 1.90 16.7 16.8 17.5 17.8 0.55", "40 (5 O) 1.85 2.10 12.2 12.3 12.6 13.7 0.66", "41 (4 O) 1.82 1.89 9.1 9.1 9.5 10.1 0.88", "42 (4 O) 1.81 1.93 23.8 24.0 24.8 26.2 0.64", "43 (4 O) 1.83 1.86 -13.4 -13.3 -13.8 -15.2 0.88", "44 (4 O) 1.81 1.86 18.2 18.1 -18.8 19.6 0.98", "45 (5 O) 1.84 2.24 -18.2 -18.3 -18.8 -18.8 0.89", "46 (4 O) 1.83 1.88 -18.2 -18.1 -18.9 -20.1 0.61", "47 (5 O) 1.88 2.09 -6.5 -6.4 -6.8 -8.0 0.42", "48 (4 O) 1.82 1.89 -20.4 -20.4 -21.1 -22.8 0.83", "49 (4 O) 1.82 1.94 20.3 20.4 21.2 22.5 0.18", "50 (4 O) 1.86 1.92 -14.3 -14.4 -14.7 -15.5 0.97", "51 (4 O) 1.79 1.87 14.8 14.8 15.4 16.1 0.82", "52 (4 O) 1.79 1.94 21.5 21.8 22.2 23.1 0.43", "53 (4 O) 1.83 1.93 19.8 19.8 20.4 22.1 0.72", "54 (5 O) 1.84 2.05 -28.5 -28.6 -29.6 -31.1 0.32", "55 (4 O) 1.82 1.86 -14.2 -14.2 -15.1 -15.7 0.73"], "mean_size_of_C_Q_MHz": {"all": {"r²SCAN": 16.7, "LAK": 16.8, "HSE06": 17.3, "semicore r²SCAN": 18.2}, "the 21 with 4 O": {"r²SCAN": 16.5, "LAK": 16.5, "HSE06": 17.1, "semicore r²SCAN": 18.0}, "the 7 with 5 O": {"r²SCAN": 17.5, "LAK": 17.6, "HSE06": 18.1, "semicore r²SCAN": 19.0}}}, "⁶⁷Zn": {"columns": "the atom (and its neighbours), its shortest and longest bonds in Å, C_Q in MHz in r²SCAN, LAK, HSE06 and semicore r²SCAN, and η in r²SCAN", "rows": ["56 (4 O) 1.92 2.07 18.2 18.5 18.9 18.5 0.55", "57 (5 O) 2.02 2.24 10.5 10.7 10.5 12.0 0.48", "58 (4 O) 1.91 2.08 -22.4 -22.7 -23.4 -22.3 0.93", "59 (4 O) 1.86 2.19 37.9 38.4 38.4 38.5 0.50", "60 (4 O) 1.91 2.08 26.2 26.9 26.8 27.1 0.68", "61 (4 O) 1.92 1.98 13.5 13.7 13.9 14.8 0.58", "62 (5 O) 1.97 2.14 9.1 9.4 9.1 9.8 0.35", "63 (5 O) 1.97 2.34 18.4 18.7 -18.6 18.6 0.97", "64 (4 O) 1.91 2.08 -23.0 -23.1 -24.0 -23.3 0.35", "65 (4 O) 1.89 1.98 10.9 11.1 11.0 10.4 0.74", "66 (4 O) 1.87 2.03 -28.9 -29.2 -30.3 -29.9 0.63", "67 (4 O) 1.94 2.10 -11.9 -12.0 -12.1 -12.6 0.96", "68 (4 O) 1.85 2.13 34.4 35.0 34.8 35.3 0.84", "69 (4 O) 1.95 2.08 27.0 27.5 27.3 29.2 0.17"], "mean_size_of_C_Q_MHz": {"all": {"r²SCAN": 20.9, "LAK": 21.2, "HSE06": 21.4, "semicore r²SCAN": 21.6}, "the 11 with 4 O": {"r²SCAN": 23.1, "LAK": 23.5, "HSE06": 23.7, "semicore r²SCAN": 23.8}, "the 3 with 5 O": {"r²SCAN": 12.7, "LAK": 12.9, "HSE06": 12.7, "semicore r²SCAN": 13.5}}}, "¹⁷O": {"columns": "the atom (and its neighbours), its shortest and longest bonds in Å, C_Q in MHz in r²SCAN, LAK, HSE06 and semicore r²SCAN, and η in r²SCAN", "rows": ["70 (InGa2) 1.80 2.10 5.11 4.77 5.32 5.12 0.65", "71 (In3) 2.00 2.10 4.46 4.14 4.72 4.46 0.58", "72 (In2Ga) 1.87 2.16 5.11 4.72 5.37 5.11 0.55", "73 (In2Ga) 1.79 2.07 5.44 4.99 5.74 5.43 0.12", "74 (In3Ga) 1.93 2.30 -3.24 -3.16 -3.33 -3.22 0.76", "75 (Ga3) 1.88 1.91 5.78 5.45 5.99 5.80 0.65", "76 (Ga2Zn) 1.86 2.01 5.32 4.91 5.52 5.32 0.46", "77 (InGa2) 1.84 2.15 6.52 6.20 6.70 6.53 0.35", "78 (InGaZn) 1.84 2.17 4.26 4.02 4.39 4.27 0.72", "79 (In3Ga) 1.87 2.25 -2.61 -2.54 -2.65 -2.61 0.81", "80 (Ga2Zn) 1.84 1.92 5.01 4.65 5.22 5.02 0.85", "81 (InGa2) 1.81 2.07 5.67 5.30 5.87 5.69 0.47", "82 (InGaZn) 1.85 2.13 4.97 4.63 5.20 4.97 0.13", "83 (In2Ga) 1.85 2.24 4.90 4.61 5.10 4.91 0.65", "84 (In2GaZn) 1.84 2.34 3.39 3.17 3.56 3.38 0.67", "85 (In2Ga) 1.89 2.31 -3.68 -3.54 -3.81 -3.67 0.79", "86 (In2Ga) 1.84 2.30 5.17 4.86 5.38 5.18 0.37", "87 (Ga2Zn) 1.86 2.01 6.11 5.65 6.30 6.12 0.74", "88 (InGaZn) 1.84 2.08 4.79 4.45 4.96 4.81 0.40", "89 (In2GaZn) 1.92 2.28 3.68 3.59 3.75 3.66 0.36", "90 (In2Ga) 1.82 2.18 6.09 5.69 6.34 6.09 0.21", "91 (In2GaZn) 1.94 2.34 -3.54 -3.39 3.69 3.53 1.00", "92 (InGa2Zn) 1.85 2.33 3.82 3.67 3.92 3.82 0.54", "93 (In3Ga) 1.84 2.57 4.07 3.78 4.28 4.08 0.24", "94 (InGa2) 1.79 2.20 4.97 4.59 5.21 4.98 0.49", "95 (InGaZn) 1.88 2.08 3.49 3.22 3.65 3.49 0.31", "96 (In2Zn2) 1.97 2.27 -1.50 -1.40 -1.70 -1.52 0.81", "97 (InGaZn) 1.85 2.02 5.80 5.44 5.98 5.80 0.31", "98 (Ga2Zn) 1.85 2.05 4.33 4.08 4.47 4.34 0.83", "99 (InGa2) 1.84 2.34 4.50 4.22 4.68 4.53 0.68", "100 (InGa2) 1.87 2.16 5.65 5.31 5.91 5.66 0.56", "101 (InGa2) 1.85 2.16 5.54 5.19 5.76 5.55 0.06", "102 (InGa2) 1.85 2.15 4.32 3.93 4.58 4.34 0.72", "103 (InGaZn2) 1.87 2.21 3.35 3.22 3.51 3.35 0.39", "104 (Ga2Zn) 1.81 1.93 5.76 5.36 5.96 5.77 0.59", "105 (InGa2Zn) 1.85 2.35 2.43 2.33 2.47 2.42 0.83", "106 (In2Ga) 1.83 2.16 4.69 4.35 4.94 4.69 0.49", "107 (InGa2Zn) 1.86 2.24 3.29 3.17 3.44 3.29 0.55", "108 (InGaZn) 1.82 2.13 5.08 4.81 5.21 5.09 0.43", "109 (In3Zn) 2.01 2.26 -1.42 -1.29 -1.54 -1.42 0.70", "110 (Ga2Zn) 1.83 2.02 4.58 4.26 4.75 4.59 0.58", "111 (InGa3) 1.86 2.29 -1.73 -1.66 -1.74 -1.74 0.18", "112 (In2Ga) 1.81 2.12 6.56 6.16 6.77 6.56 0.26", "113 (In2Ga) 1.85 2.19 3.47 3.20 3.64 3.47 0.74", "114 (InGaZn) 1.83 2.13 5.37 4.99 5.56 5.37 0.17", "115 (In3) 2.01 2.13 4.54 4.25 4.78 4.52 0.67", "116 (Ga2Zn) 1.85 2.00 5.15 4.81 5.36 5.15 0.48", "117 (In2Ga) 1.88 2.18 4.98 4.61 5.22 4.97 0.60", "118 (In2GaZn) 1.94 2.24 1.83 1.75 1.89 1.83 0.60", "119 (InGaZn) 1.83 2.18 -4.64 -4.34 -4.88 -4.64 0.85", "120 (In2GaZn) 1.90 2.25 -2.50 -2.41 -2.59 -2.52 0.53", "121 (In3Ga) 1.96 2.31 -2.16 -2.10 -2.23 -2.17 0.62", "122 (InGa2) 1.81 2.18 6.10 5.73 6.30 6.12 0.15", "123 (InGaZn) 1.83 2.13 5.32 4.95 5.49 5.32 0.63", "124 (Ga3) 1.84 1.96 5.16 4.75 5.41 5.17 0.47", "125 (InGaZn) 1.81 2.11 6.14 5.64 6.36 6.14 0.03", "126 (InGa2) 1.82 2.20 5.58 5.30 5.75 5.59 0.56", "127 (In2Ga) 1.86 2.15 2.76 2.47 2.95 2.77 0.67", "128 (InGa2Zn) 1.88 2.14 1.96 1.93 1.96 1.97 0.84", "129 (In3Ga) 1.88 2.61 -3.65 -3.40 -3.81 -3.64 0.37", "130 (In3Ga) 1.94 2.36 2.89 2.72 3.03 2.90 0.46", "131 (In2GaZn) 1.94 2.24 -1.09 -1.04 -1.09 -1.09 0.63", "132 (In2Zn2) 1.93 2.31 3.02 2.77 3.19 3.01 0.11", "133 (InGaZn2) 1.90 2.26 -2.27 -2.18 -2.40 -2.28 0.97", "134 (In3Zn) 1.91 2.25 -2.76 -2.63 -2.97 -2.76 0.59", "135 (InGaZn) 1.83 2.19 5.21 4.86 5.40 5.21 0.92", "136 (In2GaZn) 1.86 2.23 0.99 0.97 0.95 0.98 0.72", "137 (InGa2) 1.88 2.13 5.13 4.76 5.34 5.14 0.28", "138 (In2GaZn) 1.94 2.24 2.75 2.64 2.88 2.73 0.70", "139 (InGaZn) 1.82 2.24 6.45 6.06 6.69 6.46 0.36", "140 (InGa2) 1.84 2.03 5.02 4.56 5.28 5.02 0.30", "141 (InGa2) 1.83 2.32 5.00 4.74 5.18 5.01 0.45", "142 (In3) 2.06 2.10 4.92 4.39 5.25 4.91 0.40", "143 (InGaZn2) 1.91 2.14 1.96 1.75 2.13 1.96 0.79", "144 (In3Ga) 1.93 2.29 3.05 2.97 3.10 3.03 0.71", "145 (InGa2) 1.81 2.09 3.31 3.04 3.46 3.32 0.66", "146 (In2GaZn) 1.83 2.44 2.89 2.66 3.07 2.90 0.45", "147 (In3Ga) 1.94 2.43 3.31 3.03 3.53 3.31 0.47", "148 (InGaZn) 1.79 2.08 5.23 4.78 5.45 5.23 0.65", "149 (In2Ga) 1.86 2.12 5.52 5.17 5.76 5.51 0.25", "150 (In4) 2.07 2.47 3.52 3.41 3.62 3.51 0.99", "151 (In2GaZn) 1.91 2.39 -1.77 -1.72 -1.84 -1.78 0.79", "152 (In2Ga) 1.88 2.23 -4.28 -4.02 -4.44 -4.27 0.95", "153 (In2Ga) 1.82 2.13 5.05 4.64 5.32 5.05 0.42", "154 (In2Zn2) 1.92 2.13 1.53 1.48 1.59 1.52 0.54", "155 (In3Zn) 1.98 2.24 -1.57 -1.53 -1.60 -1.56 0.92", "156 (InGaZn) 1.82 2.16 4.36 3.96 4.64 4.37 0.61", "157 (InGa2Zn) 1.86 2.18 -3.32 -3.23 -3.41 -3.33 0.83", "158 (InZn2) 1.87 2.02 5.62 5.20 5.82 5.63 0.23", "159 (In2GaZn) 2.04 2.15 3.20 3.02 3.32 3.19 0.90", "160 (In3) 2.06 2.14 5.08 4.61 5.42 5.07 0.35", "161 (InGa2) 1.82 2.30 5.05 4.69 5.25 5.07 0.25", "162 (GaZn2) 1.88 2.03 -3.24 -3.13 -3.37 -3.25 0.61", "163 (In2Ga2) 1.90 2.33 -1.82 -1.76 -1.85 -1.84 0.43", "164 (InGa2Zn) 1.93 2.35 4.58 4.39 4.71 4.59 0.57", "165 (In3) 2.08 2.13 5.21 4.78 5.50 5.21 0.34", "166 (InGaZn) 1.82 2.20 -3.52 -3.36 -3.67 -3.53 0.43", "167 (In3Zn) 1.94 2.29 -2.59 -2.41 -2.71 -2.58 0.65"], "mean_size_of_C_Q_MHz": {"all": {"r²SCAN": 4.09, "LAK": 3.83, "HSE06": 4.26, "semicore r²SCAN": 4.1}, "the 60 with 3 metals": {"r²SCAN": 5.0, "LAK": 4.66, "HSE06": 5.21, "semicore r²SCAN": 5.01}, "the 38 with 4 metals": {"r²SCAN": 2.66, "LAK": 2.53, "HSE06": 2.76, "semicore r²SCAN": 2.66}}}, "run_times": ["r²SCAN ground state, with core levels and field gradients, in VASP (168 atoms): 822 s on 16 vCPUs (Intel Xeon).", "LAK ground state, with core levels and field gradients, in VASP (168 atoms): 872 s on 16 vCPUs (AMD EPYC).", "HSE06 ground state, with core levels and field gradients, in VASP (168 atoms): 2,568 s on 16 vCPUs (AMD EPYC).", "semicore r²SCAN ground state, with core levels and field gradients, in VASP (168 atoms): 3,283 s on 16 vCPUs (AMD EPYC)."]}